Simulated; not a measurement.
{"property": "adsorption energy", "adsorbate": "HBr", "adsorbate_name": "hydrogen bromide", "adsorbate_formula": "HBr", "surface": "bare bixbyite Y₂O₃(111)", "series": ["Adsorption of the hydrides of Ge, As, Se and Br on bare bixbyite Y₂O₃(111), changing the element", "Adsorption of the hydrogen halides on bare bixbyite Y₂O₃(111), changing the halogen", "Adsorption of HBr on bare oxides, changing the oxide", "Adsorption of HBr on bixbyite Y₂O₃(111), changing how the surface is ended"], "definition": "The energy of the slab with one adsorbate, less those of the relaxed clean slab and the free adsorbate, so that a negative one means binding. It has no zero-point, thermal or spin–orbit term.", "method": "Plane-wave PAW DFT, with a dipole correction and Gaussian smearing of 0.01 eV, extrapolated to none. r²SCAN+rVV10 relaxed the slabs at a cutoff of 570 eV with the Γ point. rev-vdW-DF2, RPBE-D3, HSE06-D3 and ωB97M-V are self-consistent single points on those structures, at 510 eV (570 for ωB97M-V). D3 is the dftd3 library's, with zero damping for RPBE and Becke–Johnson damping for HSE06. The free adsorbate is in a box, at Γ. The DFT code's cutoffs are the middle of a smooth edge, and its single points have its search for lower electronic states. The slab's runs have no spin, and that with the adsorbate was tested for a magnetic state.", "slab": "The slab was cut from the bulk crystal, with 3 trilayers, of which the lowest is held. Its back is bare and relaxed. Its cell has 72 O and 48 Y, and one adsorbate on one side, which is 0.52 per nm².", "search": "The learned potential PET-MAD with D3 proposed poses from 80 starts and 24 further moves, and a second search proposed other sites for a product. DFT took a few steps in 12 trials, and went on to relax 3. The search was for the whole molecule, and didn't look for its reactions, whose products may lie much lower. Starts were put in contact, so a barrier may lie between the gas and a structure here.", "known_errors": "Against 25 measured energies of small molecules on bare MgO, TiO₂ and ZnO, r²SCAN+rVV10 passed our check. It missed them by 0.12 eV on average (20% of their mean), always binding too strongly, and changes between like cases by 0.08 eV (23%). The other methods' errors in the energies were 9% in rev-vdW-DF2, 17% in RPBE-D3, 24% in HSE06-D3 and 19% in ωB97M-V. None of those adsorbates had Br, so this case counts as unchecked. In 76 adsorptions of molecules on silicon and, less often, its oxide and nitride, mostly weak ones, the mean differences from our values corrected to CCSD(T) were 8% (0.05 eV) for r²SCAN+rVV10, 10% for rev-vdW-DF2, 12% for ωB97M-V, 15% for RPBE-D3 and 17% for HSE06-D3. In 70 random cases, two searches that were at least as thorough as this one differed by over 0.05 eV in five (by up to 1.2 eV, or about 50%), and in a sixth only one of them found a minimum with the molecule whole. So a lower structure is missed in a few per cent or more. In 25 cases, 1.3 to 2 times the area moved the energy by 0.02 eV on average (1%), and 0.19 at most. In 27 cases on nine crystalline faces, a slab half as thick again moved it by 0.01 eV on average (1%) and 0.08 at most, but on rutile TiO₂(110) the thickness moved it by up to 0.3 eV (12%).", "adsorption_energy_eV": {"r²SCAN+rVV10": -0.52, "rev-vdW-DF2": -0.45, "RPBE-D3": -0.38, "HSE06-D3": -0.55, "ωB97M-V": -0.52}, "agreement": "The 5 functionals agree on the sign. They span 0.17 eV, or 33% of r²SCAN+rVV10's value.", "lower_product_from_another_start": {"about": "So in r²SCAN+rVV10 the whole adsorbate is at best metastable. The barrier to this wasn't calculated and may be high, and other products may lie lower.", "binding": "It is split into Br (bonded to the surface's Y) and H (bonded to the surface's O). Within the adsorbate 1 Br–H bond opened.", "energy_from_the_same_zero_eV": {"r²SCAN+rVV10": -3.66, "rev-vdW-DF2": -3.31, "RPBE-D3": -3.2, "HSE06-D3": -3.77, "ωB97M-V": -3.82}}, "log10_of_the_desorption_rate_per_s": {"about": "Only an estimate, which takes the binding energy for the barrier. Its prefactor of 1e15 per second is assumed, and could be off by two or three powers of ten. Each 0.1 eV of error in the energy is about another, and r²SCAN+rVV10 mostly binds too strongly, so the true rate is probably higher, and may lie outside the range. A reaction may come first.", "150 °C": {"r²SCAN+rVV10": 9, "range_over_the_functionals": [8, 10]}, "300 °C": {"r²SCAN+rVV10": 10, "range_over_the_functionals": [10, 12]}}, "in_r²SCAN+rVV10": {"geometry": {"about": "A bond here is a distance within 0.4 Å of the sum of two covalent radii, or 0.3 Å with H.", "binding": "Its Br is bonded to 2 Y of the surface.", "bonds_to_the_surface": {"adsorbate Br to surface Y (which had bonds to 5 O)": {"ang": [3.25, 3.48], "bond_index_ICOBI": [0.15, null]}}, "height_of_its_lowest_Br_over_the_outermost_O_ang": 1.61, "its_most_changed_bonds_free_and_adsorbed_ang": {"Br–H": [[1.418, 1.432]]}, "largest_move_in_the_slab_but_for_H_ang": {"Y": 0.04}, "shortest_distance_to_its_periodic_images_ang": 13.69}, "parts_of_the_energy_eV": {"straining_the_slab": 0.02, "straining_the_adsorbate": 0.0, "joining_the_two_in_those_shapes": -0.54}, "rVV10's_term_within_the_whole_eV": -0.16, "bader_charges_e": {"net_on_the_adsorbate's_atoms": -0.01, "at_its_closest_bonds_before_and_after": {"adsorbate Br": [-0.13, -0.13], "surface Y (which had bonds to 5 O)": [2.18, 2.18]}}, "dipole_of_the_free_adsorbate_debye": 0.83, "shift_of_the_vacuum_level_on_adsorption_eV": -0.17, "vibrations": {"about": "Harmonic and unscaled. The slab is fixed but for atoms bonded to the adsorbate (unless 6.5 or more times as heavy as their partner), so some modes are partly the slab's. The zero-point change is with all of it fixed. The adsorbed list has only modes with over 12% of their kinetic energy on the adsorbate. Modes against the surface are rough, and those under 100 cm⁻¹ aren't listed.", "free_per_cm": [2640], "adsorbed_per_cm": [2525, 355, 290], "change_of_zero_point_energy_on_adsorption_eV": 0.04}, "structure": {"about": "In Å, from the slab's nearest atom, with z along the outward normal.", "cell_ang": [[14.966, 0.0, 0.0], [-7.483, 12.961, 0.0], [0.0, 0.0, 25.0]], "adsorbate": ["Br 1.81 -2.12 1.60", "H 2.23 -3.37 2.15"], "nearest_atoms_of_the_slab": ["O 0.00 0.00 0.00", "Y -0.27 -1.99 -0.91", "Y 3.78 -1.81 -1.25", "O 1.69 -1.35 -1.84", "O 3.68 0.25 -0.48", "Y 1.91 -5.54 -1.07", "O 3.69 -4.04 -1.40", "Y 1.69 0.93 -1.08", "O 0.29 -4.08 -1.67", "O -2.04 -3.21 -0.34"]}}, "orbital_levels_from_the_vacuum_eV": {"about": "A thin slab's edges differ from a thick crystal's, and may be those of either face. An empty level within 1.2 eV of the vacuum is left out.", "r²SCAN+rVV10": {"clean_slab_over_the_whole_zone": {"highest_filled": -5.7, "lowest_empty": -2.19}, "free_adsorbate": {"highest_filled": -7.74}, "with_the_adsorbate_on_the_mesh": {"highest_filled": -5.54, "lowest_empty": -2.07, "shares_of_those_on_the_adsorbate": [0.0, 0.2]}}, "HSE06": {"clean_slab_over_the_whole_zone": {"highest_filled": -6.37, "lowest_empty": -1.99}, "free_adsorbate": {"highest_filled": -8.37}, "with_the_adsorbate_on_the_mesh": {"highest_filled": -6.21, "lowest_empty": -1.89, "shares_of_those_on_the_adsorbate": [0.0, 0.28]}}}, "runs_below": "They are those on the slab with its adsorbate, and any that ran out of memory. The references' had like inputs, and are left out with their warnings. The first steps were stopped after six on purpose, which the DFT code can call a failure.", "run_times": ["search for poses with the learned potential PET-MAD-S 1.6.0 and D3 (122 atoms): 520 s on 16 vCPUs (Intel Xeon).", "r²SCAN+rVV10 first steps from several poses in the DFT code, 4 runs (122 atoms): 243 to 522 s each on 8 vCPUs (AMD EPYC).", "r²SCAN+rVV10 relaxation, 3 runs (122 atoms): 149 to 292 s each on 8 vCPUs (AMD EPYC).", "relaxations with a learned potential, and not DFT (122 atoms): 23 s on one shared H100.", "r²SCAN+rVV10 forces at displaced structures, for vibrations, in the DFT code (122 atoms): 1,117 s on 8 vCPUs (AMD EPYC).", "run in the DFT code that needed more memory, 2 runs: 227 to 261 s each on 8 vCPUs (AMD EPYC, Intel Xeon).", "r²SCAN+rVV10 single point, 2 runs (122 atoms): 184 to 242 s each on 16 vCPUs (AMD EPYC).", "rev-vdW-DF2 and RPBE single points, 2 runs (122 atoms): 49 to 63 s each on 8 vCPUs (AMD EPYC).", "HSE06 single point, 2 runs (122 atoms): 18 to 21 s each on one H200.", "ωB97M-V single point, 2 runs (122 atoms): 32 to 38 s each on one H200."]}